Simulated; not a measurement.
{"formula": "CaTiIr2", "space_group": "P4/mmm", "property": "electric field gradients and quadrupole couplings", "method": {"name": "r²SCAN", "program": "dft", "known_error": "These runs use's own PAW data, which differ from the ground state's."}, "notes": ["The gradients are for atoms at rest. Vzz is the tensor's principal value of largest size. A coupling is the size of eQVzz/h, for the isotope's tabulated quadrupole moment Q (Stone, IAEA, INDC(NDS)-0833, 2021).", "Spin–orbit coupling is left out, which can move the gradients at and beside Ir. In our tests it moved some heavy elements' by next to nothing, and Bi's in Bi₂Se₃ by over half."], "caution": "Some of these results are doubtful; see the notes after them.", "structure": {"cell": {"a": 3.079, "c": 7.202}, "sites": [["Ca", "1a", 0, 0, 0], ["Ti", "1b", 0, 0, 0.5], ["Ir", "2h", 0.5, 0.5, 0.2944]], "relaxed_in": "r²SCAN", "starting_structure": "a calculated one from the Alexandria database"}, "values": {"sites": {"Ca": {"Vzz_1e21_V_per_m2": -3.46, "asymmetry": 0.0, "isotope": "43Ca", "quadrupole_coupling_size_MHz": 3.41, "highest_NQR_line_MHz": 0.731}, "Ti": {"Vzz_1e21_V_per_m2": -1.23, "asymmetry": 0.0, "isotope": "49Ti", "quadrupole_coupling_size_MHz": 7.38, "highest_NQR_line_MHz": 1.58}, "Ir": {"Vzz_1e21_V_per_m2": 13.7, "asymmetry": 0.0, "Vzz_axis": "along c", "isotope": "191Ir", "quadrupole_coupling_size_MHz": 269, "highest_NQR_line_MHz": 135}}}, "ground_state": {"method": "r²SCAN", "program": "dft", "energy_above_hull_meV_per_atom": 33, "magnetic_order": "none"}, "notes_on_the_results": {"notes": ["By Löwdin's projections in the DFT code, Ir's d orbitals hold 8.10 electrons, and dxy + dx²−y² − (dxz + dyz)/2 − dz² is −0.12, with z along the axis of Vzz. These counts move charge from anions to cations, so they compare only between sites with like neighbours, and to about 0.03 electron. A positive imbalance makes Vzz more positive, but uneven p orbitals, which aren't counted, often outweigh it.", "The gradient at Ir is less sure than the known error says.", "At Ca and Ti, a coarser mesh of k-points may change the gradient by up to a quarter, or by 0.04 × 10²¹ V/m² where it is small."]}, "run_times": {"this_property": ["r²SCAN single point with electric field gradients (4 atoms, 14,256 k-points): 2.7 min on 4 vCPUs (Intel Xeon).", "r²SCAN single point with electric field gradients on a coarser k-mesh as a check (4 atoms, 5,408 k-points): 39 s on 4 vCPUs (Intel Xeon).", "r²SCAN single point (4 atoms, 3,072 k-points): 19 s on 4 vCPUs (AMD EPYC).", "Together these used 15 vCPU-minutes."]}}